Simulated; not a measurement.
{"formula": "Dy(H2PO2)3", "space_group": "C2/m", "property": "point defect", "of": {"defect": "H vacancy", "site": ["H", "8j", 0.2384, 0.1941, 0.8739]}, "method": {"name": "DD-RSH-CAM supercell at one k-point, with the atoms held where r²SCAN+rVV10 left them after a search in PBEsol, and corrected for its size", "program": "VASP 6.6.1, with our DFT code for the band gap and the permittivities, and pydefect 0.10.1 for the correction", "known_error": "Seven anion vacancies' levels were 0.2 eV from measured ones on average."}, "notes": ["Only the nearest neighbours are listed, so longer bonds may be left out.", "In our tests on nine oxides of Zn, Cd or main-group metals, DD-RSH-CAM's gap was always wider than the measured one, by 0.7 eV on average. So this gap may be too wide, and levels may lie nearer one edge or both than is given.", "The remaining notes are on the crystal's structure and ground state.", "Dy is calculated as trivalent, with its 4f electrons held in the core, so their moment and levels are left out. Its PAW file is pslibrary's, regenerated with an added f projector that was set by agreement with VASP.", "The gap in r²SCAN+rVV10 is usually too narrow, but the 4f levels that are left out, above all Pr's and Tb's, can really lie inside a wide gap, and make the real one narrower still."], "caution": "Some of these results are doubtful; see the notes after them.", "structure": {"cell": {"a": 13.755, "b": 5.733, "c": 11.86, "beta": 121.88}, "sites": [["Dy", "2a", 0, 0, 0], ["Dy", "2c", 0, 0, 0.5], ["H", "4i", 0.2029, 0, 0.3887], ["H", "4i", 0.2829, 0, 0.2664], ["H", "4i", 0.3238, 0, 0.6464], ["H", "4i", 0.5152, 0, 0.7668], ["H", "8j", 0.2384, 0.1941, 0.8739], ["P", "4i", 0.1694, 0, 0.8566], ["P", "4i", 0.3093, 0, 0.3985], ["P", "4i", 0.4178, 0, 0.7779], ["O", "4i", 0.0657, 0, 0.7168], ["O", "4i", 0.1459, 0, 0.9679], ["O", "8j", 0.0847, 0.2762, 0.1562], ["O", "8j", 0.1287, 0.2755, 0.5353]], "relaxed_in": "r²SCAN+rVV10", "starting_structure": "a calculated one from the Materials Project"}, "values": {"host_band_gap_eV": 9.28, "stable_charges": [1, 0, -1], "transition_levels": [{"charges": "+1/0", "above_valence_band_eV": 4.59, "below_conduction_band_eV": 4.69}, {"charges": "0/-1", "above_valence_band_eV": 5.63, "below_conduction_band_eV": 3.64}]}, "ground_state": {"method": "r²SCAN+rVV10", "program": "our DFT code", "energy_above_hull_meV_per_atom": 75, "magnetic_order_without_4f_moments": "none"}, "notes_on_the_results": {"notes": ["By its imaginary polar vibration the perfect crystal would distort at 0 K, and these numbers are for the undistorted form.", "Charges from +1 to −1 were calculated, in a supercell of 96 atoms whose images lie 11.0 Å apart. There, at one mean-value k-point, away from Γ, VASP relaxed eight defect structures with PBEsol, and then, with r²SCAN+rVV10, the best at each charge that the defect held. A relaxation stops, often at its first step in the second functional, once it is predicted to gain under 4 meV more in the first or 8 meV in the second, and that gain is counted. One that runs out of steps may have up to 50 meV left. The size correction (after Kumagai and Oba) uses a static permittivity taken as 5 to 27 by axis. In our DFT code's perturbation theory with r²SCAN a polar vibration is imaginary, at 56i cm⁻¹, so the crystal has no static permittivity of its own, and that vibration is taken as real and very soft. Of three sites it is on the one that is lowest at a charge of +1, by 0.35 and 0.83 eV in PBEsol. Its other charges were started only there, and on another site its levels may differ. Of the five sites that H has, only three were calculated.", "VASP then ran DD-RSH-CAM on three of the defect's structures and on the perfect cell, with the atoms held. Those are the states that were stable in r²SCAN or might become so, and the hybrid hasn't tested any other charge. The valence-band top is the perfect cell's highest level, moved by r²SCAN's step from its k-point to the true top, and the gap of 9.3 eV is DD-RSH-CAM's by our DFT code. The 4f electrons of Dy are held in the core, so any band edge, level or trapping that they would bring is left out. DD-RSH-CAM's share of exact exchange falls from 100% at short range to 39% at long range, which is the inverse of the crystal's electronic permittivity, and is half way between at 0.4 Å.", "As the Fermi level rises through the gap, the defect's charge goes from +1 to 0, then −1. (+1/0) lies 4.59 eV above the valence-band top and 4.69 eV below the conduction-band bottom. (0/−1) lies 5.63 eV above the valence-band top and 3.64 eV below the conduction-band bottom.", "Counting from the valence-band top, the study from r²SCAN+rVV10's energies, in HSE06's gap of 6.7 eV, has (+1/0) at 2.82 eV; (0/−1) at 3.89 eV. That puts (+1/0) 3.91 eV and (0/−1) 2.84 eV below HSE06's conduction-band bottom.", "At a charge of +1, one H atom nearby moves 1.2 Å, and then has 1 O at 1.02 Å. At a charge of 0, with one unpaired electron and 86% of the atoms' spin on one P and two O, one H atom nearby moves 1.4 Å, to lie between two empty sites, and then has 1 P at 1.42 Å, while 6 other H atoms move 0.7 to 1.1 Å. At a charge of −1, one H atom nearby moves 1.3 Å, to lie between two empty sites, and then has 1 P at 1.45 Å, while 7 other H atoms move 0.7 to 1.1 Å.", "At a charge of +1, DD-RSH-CAM leaves a force of 1.7 eV/Å, net of any in the perfect cell, on an atom, so that state might gain up to some tenths of an eV by relaxing."]}, "run_times": {"this_property": ["Our DFT code, r²SCAN DFPT permittivity and Born charges with their ground state (32 atoms, 24 k-points): 1.7 min on 16 vCPUs (AMD EPYC).", "Our DFT code, RPA@r²SCAN dielectric matrix at one q-point with its ground state (32 atoms, 3 k-points, 1,657 empty bands, 150 eV screening cutoff): 70 s on 16 vCPUs (Intel Xeon).", "Our DFT code, DD-RSH-CAM single point (32 atoms, 24 k-points): 2.2 min on 16 vCPUs (Intel Xeon).", "Our DFT code, DD-RSH-CAM's screened stand-in single point with band energies (32 atoms, 24 k-points, bands at 3 k-points): 3.4 min on 16 vCPUs (Intel Xeon).", "Our DFT code, r²SCAN single point (32 atoms, 24 k-points): 18 s on 4 vCPUs (Intel Xeon).", "Our DFT code, r²SCAN single point (32 atoms, 120 k-points): 11 s on 16 vCPUs (Intel Xeon).", "Our DFT code, r²SCAN single point with band energies, 4 runs (32 atoms): from 9 s (24 k-points, bands at 36 k-points) to 13 s (60 k-points, bands at 4 k-points) on 16 vCPUs (Intel Xeon), summing to 42 s.", "Our DFT code, HSE06 single point with band energies (32 atoms, 24 k-points, bands at 3 k-points): 2.3 min on 16 vCPUs (Intel Xeon).", "Our DFT code, r²SCAN DFPT Γ-point phonons, permittivity and Born charges with their ground state (32 atoms, 24 k-points): 14 min on 16 vCPUs (Intel Xeon).", "pydefect, finite-size charge corrections, 9 runs: 2 to 3 s each on 4 vCPUs, summing to 24 s.", "Its runs, timed or not, include those on the perfect crystal, and the semilocal search for the defect's structures."]}}